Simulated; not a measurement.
{"formula": "IrMoSe4", "space_group": "P1", "property": "band gap under pressure", "method": {"name": "r²SCAN+rVV10, from cells of slightly less and more volume with the shape and atoms relaxed, at 0 K", "program": "dft", "known_error": "In our tests of r²SCAN on nine mostly stiff crystals without moments, the gap's dE/d ln V was on average 1.0 eV from the measured one and its dE/dP 7 meV per GPa, though a soft crystal's error per GPa can be many times that."}, "notes": ["Its molecules, chains or layers are only weakly bound to one another, so the modulus, and any slope per GPa, is rough.", "The slopes leave out spin–orbit coupling, which can change them.", "The remaining notes are on the crystal's structure and ground state.", "With spin–orbit coupling a gap in r²SCAN+rVV10 is usually too narrow, so it needn't be nearer the real one than the gap without."], "caution": "Some of these results are doubtful; see the notes after them.", "structure": {"cell": {"a": 5.898, "b": 6.656, "c": 6.965, "alpha": 74.71, "beta": 90, "gamma": 78.08}, "sites": [["Ir", "1a", 0, 0, 0], ["Ir", "1a", 0.0066, 0.9963, 0.5011], ["Mo", "1a", 0.4076, 0.9903, 0.7809], ["Mo", "1a", 0.4076, 0.9905, 0.2242], ["Se", "1a", 0.0617, 0.2664, 0.1824], ["Se", "1a", 0.0633, 0.2671, 0.6833], ["Se", "1a", 0.3468, 0.7027, 0.0755], ["Se", "1a", 0.3778, 0.7341, 0.567], ["Se", "1a", 0.5797, 0.1956, 0.4508], ["Se", "1a", 0.5926, 0.2189, 0.9447], ["Se", "1a", 0.8522, 0.7904, 0.3016], ["Se", "1a", 0.8526, 0.79, 0.8043]], "relaxed_in": "r²SCAN+rVV10", "starting_structure": "a calculated one from the Alexandria database"}, "values": {"gap_slope_with_pressure_meV_per_GPa": null, "gap_slope_with_log_volume_eV": null, "least_direct_gap_slope_with_log_volume_eV": null, "hydrostatic_bulk_modulus_GPa": 35.8}, "ground_state": {"method": "r²SCAN+rVV10", "program": "dft", "energy_above_hull_meV_per_atom": 78, "band_gap_eV": 0.84, "band_gap_with_spin_orbit_eV": 0.73, "magnetic_order": "none"}, "notes_on_the_results": {"notes": ["With 2% less and more volume (steps of 0.02 in ln V), and the shape and atoms relaxed, the pressure changes by +0.81 and −0.62 GPa, which is a bulk modulus of 35.8 GPa. Each 1% of volume changes a by 0.12%, b by 0.71% and c by 0.10%, and the angles too.", "The r²SCAN+rVV10 gap changes by −79 meV when squeezed and by +68 meV when stretched. Those make no single slope. The squeezed side alone gives a dE/d ln V of 3.97 eV and the stretched side 3.41, and neither counts as a result.", "The least direct gap changes by −55 meV when squeezed and by +47 meV when stretched. Those make no single slope. The squeezed side alone gives a dE/d ln V of 2.76 eV and the stretched side 2.33, and neither counts as a result.", "The remaining notes are on the crystal's structure and ground state.", "The crystal's relaxation began in space group Cm with 6 atoms in the primitive cell, and didn't keep that symmetry.", "At its size, the gap in r²SCAN+rVV10 is typically 20 to 40% too narrow, by our tests, and can be under half the real one."]}, "run_times": {"this_property": ["r²SCAN+rVV10 relaxation in a fixed cell, 11 runs (12 atoms, 160 k-points): from 2.2 min (3 steps) to 15 min (7 steps) on 4 vCPUs (Intel Xeon), summing to 90 min.", "r²SCAN+rVV10 single point with band energies, 3 runs (12 atoms, 96 k-points): from 84 s (bands at 73 k-points) to 1.7 min (bands at 99 k-points) on 4 vCPUs (Intel Xeon), summing to 4.5 min.", "Together these used 6.3 vCPU-hours."]}}